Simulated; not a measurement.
{"formula": "SnTe2", "space_group": "Ibam", "property": "relaxed structure and formation energy", "method": {"name": "r²SCAN+rVV10", "program": "dft", "known_error": "On crystals of molecules or chains in our tests, it missed measured formation enthalpies by 0.07 eV per atom and volumes by 3% on average. Its competing phases and elements may have used any of our builds. Put on one zero, their energies agreed within 0.13 meV per atom in nine of ten, but about one magnetic run in fifty ended in another state."}, "notes": ["The hull is built from a list of measured and predicted phases of these elements, in the same method. Most of those were relaxed by a learned potential and then loosely by DFT, which in a few left the potential's cell as it was.", "The formation energy is relative to grey Sn and trigonal Te.", "With spin–orbit coupling a gap in r²SCAN+rVV10 is usually too narrow, so it needn't be nearer the real one than the gap without."], "caution": "Some of these results are doubtful; see the notes after them.", "structure": {"cell": {"a": 6.916, "b": 9.715, "c": 7.017}, "sites": [["Sn", "4a", 0, 0, 0.25], ["Te", "8j", 0.2634, 0.3559, 0]], "relaxed_in": "r²SCAN+rVV10", "before_relaxation": {"source": "a calculated one from the Open Quantum Materials Database", "space_group": "Ibam", "cell": {"a": 6.131, "b": 11.074, "c": 6.998}, "sites": [["Sn", "4a", 0, 0, 0.25], ["Te", "8j", 0.2413, 0.3594, 0]]}}, "values": {"formation_energy_eV_per_atom": -0.095, "energy_above_hull_meV_per_atom": 101, "cohesive_energy_eV_per_atom": 2.92, "band_gap_eV": 0.14, "gap_is_direct": false, "least_direct_gap_eV": 0.41, "density_g_per_cm3": 5.27, "volume_Å3_per_atom": 39.29, "magnetic_order": "none", "formation_energy_with_spin_orbit_eV_per_atom": -0.094, "band_gap_with_spin_orbit_eV": 0.0, "states_at_fermi_level_with_spin_orbit_per_eV_per_atom": 0.017, "dimensions_of_bonding": 1, "is_polar": false, "nearest_neighbours_Å": {"Sn–Te": 2.78}, "neighbours": {"Sn": "4 Te at 2.78 Å [SnTe₄ tetrahedron, angles 102 to 119°]", "Te": "2 Sn at 2.78 Å (78° apart)"}, "shortest_distances_of_other_pairs_Å": {"Sn–Sn": 3.51}, "lowest_mixture_of_other_formulas": [{"formula": "Sn3Te4", "space_group": "R-3m", "share_of_atoms": 0.778, "formation_energy_eV_per_atom": -0.252, "structure_is_from": "Alexandria"}, {"formula": "Te", "share_of_atoms": 0.222}], "energy_above_that_mixture_meV_per_atom": 101}, "notes_on_the_results": {"notes": ["DFT reaches this structure both by itself and after a learned potential has taken the relaxation's first steps. No distortion of lower symmetry was looked for, except any that an order of spins or orbitals brings, so the crystal may be unstable against one.", "The values with spin–orbit coupling rest on a further run, with no atom moved. All the others leave it out. The states at the Fermi level that it has with the coupling are averaged over about 0.1 eV, and the mesh of k-points doesn't resolve so few.", "With a gap as narrow as this crystal's, r²SCAN+rVV10 can put the wrong valley lowest, as it does in Ge.", "The crystal's relaxation moved far from the starting structure.", "Through its 4 Te, Sn shares edges with 2 Sn.", "The strongest bonds, judged by their lengths, form chains, and the shortest contact between those is Te–Te at 4.02 Å.", "Another structure of this formula, one built by analogy with a form of SnS₂, in space group P6_3mc, lies 58 meV per atom below the crystal. That structure has a formation energy of −0.153 eV per atom and 31.8 Å³ per atom, and is listed with 6 atoms in its primitive cell. On its own mesh of k-points, that structure's gap is zero in r²SCAN+rVV10.", "No moments survive from a start with parallel spins.", "The band gap is indirect, from Γ to the zone-boundary point k = (0, 1, 0). The least direct gap lies at the zone-boundary point k = (0, 1, 0). Here k is in the reciprocal axes of the conventional cell.", "With spin–orbit coupling it has no gap, as the valence and conduction bands overlap by at least 0.07 eV.", "In r²SCAN+rVV10, a gap as narrow as this crystal's is often half the real one, or less."]}, "run_times": {"relaxation_and_ground_state": ["The learned potential PET-MAD, first guess at the structure, which DFT may not use (6 atoms): 12 s on 4 vCPUs (AMD EPYC).", "r²SCAN+rVV10 single point, 5 runs (6 atoms): from 6 s (4×4×4 k-mesh, light settings) to 12 s (48 k-points, spin-polarised) on 4 vCPUs (Intel Xeon), summing to 49 s.", "r²SCAN+rVV10 relaxation, 3 runs (6 atoms): from 11 s (72 k-points, 7 steps) to 16 s (48 k-points, 6 steps) on 4 vCPUs, summing to 40 s.", "r²SCAN+rVV10 relaxation (6 atoms, 192 k-points, 7 steps): 10 s on 16 vCPUs (Intel Xeon).", "r²SCAN+rVV10 single point with band energies (6 atoms, 5×5×5 k-mesh, bands at 95 k-points): 8 s on 16 vCPUs (Intel Xeon).", "r²SCAN+rVV10 single point with band energies (6 atoms, 5×5×5 k-mesh, bands at 8 k-points): 11 s on 4 vCPUs (Intel Xeon).", "r²SCAN+rVV10+SOC single point with band energies (6 atoms, 72 k-points, bands at 11 k-points): 9 s on 16 vCPUs (Intel Xeon).", "r²SCAN+rVV10+SOC single point with density of states (6 atoms, 75 k-points, 600-point k-mesh for the density of states): 75 s on 16 vCPUs (Intel Xeon).", "Together these used 35 vCPU-minutes."]}}